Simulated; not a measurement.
{"formula": "Rb4AgNp3O12", "space_group": "Im-3m", "property": "Bader charges", "method": {"name": "r²SCAN+U (U = 1 eV on Np), with Bader's analysis of the density", "program": "our DFT code", "known_error": "In our tests on over 100 crystals, our DFT code's and VASP's mean charges of an element differed by 0.01 e in the median, and by about 0.3 e at most, in perchlorates, where our DFT code's match a calculation with all the electrons."}, "notes": ["Sites are numbered by element in the order of the structure's list, and are given only where an element's atoms differ by 0.05 e or more.", "A Bader charge is not an oxidation state: in a salt it's usually smaller, and in an alloy it also counts how the atoms share the space.", "Our own script averages the atoms' charges, and gives any maximum of the density on a bond between two like atoms of a non-metal or metalloid to those atoms.", "Electrons between the atoms, as in an electride, count as an atom's unless the density has a maximum there.", "The values leave out spin–orbit coupling.", "The remaining notes are on the crystal's structure and ground state.", "The ground state's moments on neptunium are the spins alone, without the orbital moments that spin–orbit coupling brings. The real moments on neptunium, and their order, may be quite different, or they may vanish.", "r²SCAN+U can choose the wrong magnetic order, or give one to a crystal that really has none."], "caution": "The crystal's structure or ground state is in some doubt; see the notes after the results.", "values": {"mean_charges_e": {"Rb": 0.86, "Ag": 0.93, "Np": 2.82, "O": -1.07}, "charges_of_unlike_sites_e": {"O1": -1.13, "O2": -1.0}, "mean_basin_volumes_Å3": {"Rb": 22.4, "Ag": 17.1, "Np": 13.9, "O": 14.3}}, "structure": {"cell": {"a": 8.614}, "sites": [["Rb", "8c", 0.25, 0.25, 0.25], ["Ag", "2a", 0, 0, 0], ["Np", "6b", 0, 0.5, 0.5], ["O", "12d", 0.25, 0, 0.5], ["O", "12e", 0.2787, 0, 0]], "relaxed_in": "r²SCAN+U (U = 1 eV on Np)", "starting_structure": "a calculated one from the Alexandria database"}, "ground_state": {"method": "r²SCAN+U", "program": "our DFT code", "energy_above_hull_meV_per_atom": 17, "magnetic_order": "antiferromagnetic"}, "notes_on_the_results": {"notes": ["The remaining notes are on the crystal's structure and ground state.", "The ground state's Fermi level lies about 0.2 eV below a gap of about 1.7 eV, with 2 holes between them for every 40 atoms. A functional without exact exchange, or a high symmetry, can spread out a carrier that the real crystal traps.", "The crystal comes out as a metal with its U, which suits insulators: a U favours moments, and an order of charges or orbitals that would open a gap can be missed."]}, "run_times": {"this_property": ["Our DFT code, r²SCAN+U single point with Bader charges (40 atoms, 128 k-points, spin-polarised): 77 s on 16 vCPUs (Intel Xeon)."]}}